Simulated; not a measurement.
{"formula": "Rb4Na2BiSb", "space_group": "P-6m2", "property": "band gap", "method": {"name": "HSE06, without phonons or spin–orbit coupling, but for the values that name the coupling", "program": "dft", "known_error": "In our tests on 56 compounds of Tl, Pb or Bi, HSE06 without spin–orbit coupling missed the measured gap by 0.5 eV on average, and was usually too wide."}, "notes": ["The change that spin–orbit coupling makes to the gap is from HSE06 made self-consistent with it.", "The gap with the coupling is the one to compare with measurement.", "In our tests on 16 gaps under 4 eV, HSE06 with the coupling was 0.2 eV narrower than measured on average, and it can be 1 eV narrower in an ionic crystal.", "The remaining notes are on the crystal's structure and ground state.", "The ground state's two gaps alone don't show whether spin–orbit coupling has inverted the bands."], "caution": "Some of these results are doubtful; see the notes after them.", "structure": {"cell": {"a": 5.735, "c": 11.642}, "sites": [["Rb", "2g", 0, 0, 0.3378], ["Rb", "2h", "1/3", "2/3", 0.1667], ["Na", "1e", "2/3", "1/3", 0], ["Na", "1f", "2/3", "1/3", 0.5], ["Bi", "1a", 0, 0, 0], ["Sb", "1d", "1/3", "2/3", 0.5]], "relaxed_in": "r²SCAN+rVV10", "starting_structure": "a calculated one from the Open Quantum Materials Database"}, "values": {"band_gap_eV": 0.58, "gap_type": "direct", "valence_top_at": "Γ", "conduction_bottom_at": "Γ", "least_direct_gap_eV": 0.58, "band_gap_with_spin_orbit_eV": 0.1, "least_direct_gap_with_spin_orbit_eV": 0.1}, "ground_state": {"method": "r²SCAN+rVV10", "program": "dft", "energy_above_hull_meV_per_atom": 1, "band_gap_eV": 0.46, "band_gap_with_spin_orbit_eV": 0.08, "magnetic_order": "none"}, "notes_on_the_results": {"notes": ["In so narrow a gap the coupling may have inverted the bands, which this calculation doesn't check."]}, "run_times": {"this_property": ["HSE06 single point with band energies, 3 runs (8 atoms): from 15 s (18 k-points, bands at 3 k-points) to 43 s (75 k-points, bands at 6 k-points) on 16 vCPUs (AMD EPYC), summing to 81 s.", "HSE06+SOC single point (8 atoms, 32 k-points): 53 s on 16 vCPUs (AMD EPYC).", "HSE06+SOC single point with band energies, 2 runs (8 atoms, 32 k-points, bands at 3 k-points): 2.6 to 3.2 min each on 16 vCPUs (AMD EPYC).", "Together these used 2.2 vCPU-hours."]}}